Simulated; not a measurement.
{"material": "amorphous As₄₄Ge₂₅Se₃₁", "family": "selector and phase-change alloys", "design": {"base": "As", "second": "Se", "second_percent": 31, "third": "Ge", "third_percent": 25, "fourth": null, "fourth_percent": 0}, "nominal_atomic_percent": {"As": 44.0, "Ge": 25.0, "Se": 31.0}, "method": "One cell of this glass, which learned potentials quenched from the melt and DFT then relaxed. One cell's values scatter about the glass's. The melts were cooled under a load, which was chosen to bring six trial glasses near their measured densities. So fast a quench leaves more disorder than a real glass has, and the composition may really crystallise or unmix. VASP then calculated the cells in r²SCAN+rVV10 at one k-point, without spin. A cell counts as relaxed if no force is over 0.15 eV/Å. A learned potential proposes how the ions follow a strain or a field, and directions in which it slides are pinned. That can leave one cell's modulus a fifth too high. The moduli are Voigt's averages, an upper bound. Neighbours are counted within 0.4 Å of the sum of their covalent radii but not across four-membered rings, and their means are over the atoms. The mean bond length averages each kind of bond's median. The formation energy is from the elements' crystals and molecules, whose runs had their own cutoff and k-meshes, with no correction. The electrons' responses are plain r²SCAN's. The spectrum is of independent electrons on a finer mesh, with the empty bands raised by HSE06's shift. Tauc's line is fitted where α is 100,000 to 400,000 per cm. The index is at 1550 nm, from that spectrum alone. The index leaves out the defects' absorption, below the Tauc gap or under 0.25 eV in r²SCAN. A nearly gapless cell's index can be a fifth from the others'.", "check_against_measurements": {"summary": "Against measurements on chalcogenide films and glasses, this method's mean error, and its root-mean-square error in a change, were: density 3% low and 4% (32 cases, and 1 with no value); Young's modulus 14% low and 20% (32 cases); index 7% high and 11% (18 cases); dielectric constant κ 4% high and 24% (8 cases, and 2 with no value); Tauc gap 22% low and 29% (27 cases). Over amorphous materials of all sorts, they were 1% high and 2% for 50 bond lengths, and 1% high and 13% for 53 coordination numbers. Between like materials the Tauc gap did no better than predicting no change. There were too few cases to judge dielectric constant κ. No formation energy or thermal conductivity was compared.", "properties": {"density": {"bar": "met", "least_change_taken_as_resolved": "10%"}, "Young's modulus": {"bar": "missed, with an error in a change of 20%, against a bar of 13% and 44% for predicting no change", "least_change_taken_as_resolved": "22%"}, "refractive index": {"bar": "missed, with an error in a change of 11%, against a bar of 3.5% and 22% for predicting no change", "least_change_taken_as_resolved": "13%"}, "mean bond length": {"bar": "missed, with an error in a change of 2.7% among films, against a bar of 2% and 22% for predicting no change", "least_change_taken_as_resolved": "4%"}, "mean coordination number": {"bar": "missed, with an error in a change of 13% (15% among films), against a bar of 10% and 69% for predicting no change", "least_change_taken_as_resolved": "17%"}}, "failed": {"Tauc gap, between like materials": "an error in a change of 29%, against a bar of 9% and 24% for predicting no change"}}, "atoms_in_the_cell": {"As": 44, "Ge": 25, "Se": 31}, "density_g_per_cm3": 4.73, "youngs_modulus_gpa": 31.278, "mean_coordination": 2.98, "mean_bond_length_angstrom": 2.455, "formation_energy_ev_per_atom": -0.037, "static_dielectric_constant": 14.112, "refractive_index": 3.444, "tauc_gap_ev": 1.07, "bulk_modulus_gpa": 22.462, "shear_modulus_gpa": 12.334, "electronic_dielectric_constant": 10.451, "hse06_gap_between_levels_at_gamma_ev": 1.01, "failures": [], "structure_from_the_learned_potential": {"cubic_cell_side_angstrom": 13.87, "positions_angstrom": {"As": [[5.708, 8.179, 7.244], [11.661, 3.631, 11.428], [8.05, 7.412, 7.219], [10.274, 6.624, 2.263], [7.527, 6.328, 5.063], [3.381, 4.199, 4.758], [13.213, 1.548, 9.162], [1.224, 3.86, 11.207], [11.137, 10.257, 2.231], [6.373, 4.392, 6.009], [7.091, 8.611, 11.003], [0.431, 11.929, 6.948], [13.451, 5.894, 6.014], [9.43, 3.772, 8.582], [1.461, 13.687, 13.406], [1.467, 10.14, 10.067], [3.436, 12.467, 0.534], [10.718, 12.59, 8.666], [5.156, 7.71, 9.599], [6.439, 1.582, 8.668], [13.149, 9.249, 10.822], [9.377, 8.802, 3.096], [5.999, 13.308, 3.156], [8.655, 1.729, 9.76], [7.982, 12.134, 10.954], [0.398, 5.908, 10.064], [13.806, 11.861, 0.236], [8.001, 6.316, 1.282], [8.334, 10.162, 9.494], [2.069, 3.841, 8.02], [8.868, 6.931, 10.891], [12.03, 6.05, 11.116], [11.142, 11.823, 4.15], [13.556, 3.082, 12.928], [0.556, 8.143, 6.533], [10.014, 3.658, 13.25], [1.702, 2.017, 9.648], [12.997, 9.004, 4.638], [1.169, 1.042, 1.672], [2.759, 13.343, 2.757], [5.517, 3.259, 3.98], [13.547, 11.396, 4.541], [13.562, 4.534, 8.09], [10.915, 9.898, 5.708]], "Ge": [[12.098, 10.899, 7.57], [5.521, 13.431, 13.253], [0.119, 5.225, 0.17], [7.882, 5.678, 9.026], [8.381, 5.486, 12.871], [6.092, 13.296, 9.775], [6.496, 10.368, 7.922], [3.224, 9.229, 4.101], [8.926, 1.647, 1.95], [5.769, 9.884, 0.791], [8.05, 8.759, 0.997], [13.352, 0.376, 7.021], [12.519, 13.18, 10.292], [9.536, 11.519, 0.77], [5.475, 1.019, 5.034], [0.99, 11.671, 2.473], [8.417, 3.144, 6.394], [2.315, 4.319, 2.571], [5.692, 11.221, 4.512], [9.816, 5.57, 4.472], [11.529, 12.975, 0.267], [2.215, 2.46, 6.006], [8.179, 2.439, 12.145], [3.256, 7.974, 11.912], [2.365, 6.21, 13.506]], "Se": [[13.847, 4.82, 2.51], [0.997, 12.457, 9.767], [9.996, 3.168, 4.621], [5.558, 8.998, 3.526], [12.149, 8.784, 8.682], [12.336, 6.788, 13.377], [2.385, 10.217, 12.279], [1.881, 9.473, 2.166], [2.519, 7.329, 5.283], [11.831, 11.066, 11.456], [11.298, 0.868, 1.887], [7.545, 11.266, 5.982], [2.915, 2.549, 1.112], [10.974, 0.241, 6.813], [6.5, 3.995, 12.71], [7.874, 0.481, 13.555], [0.147, 1.654, 5.117], [9.565, 9.472, 13.173], [6.187, 11.29, 12.373], [5.554, 5.384, 9.507], [3.681, 0.648, 6.569], [4.686, 11.719, 8.7], [5.215, 7.84, 13.403], [3.31, 4.419, 12.078], [11.534, 0.494, 12.144], [8.342, 13.534, 3.428], [4.733, 0.677, 11.316], [3.504, 11.13, 5.512], [7.521, 0.851, 6.553], [3.612, 6.062, 1.672], [11.118, 6.447, 6.323]]}}, "structure_relaxed_by_dft": {"cubic_cell_side_angstrom": 13.846, "positions_angstrom": {"As": [[5.699, 8.051, 7.27], [11.61, 3.603, 11.36], [8.06, 7.333, 7.17], [10.268, 6.566, 2.205], [7.535, 6.244, 4.999], [3.427, 4.112, 4.638], [13.234, 1.652, 9.193], [1.233, 3.975, 11.133], [11.145, 10.173, 2.27], [6.368, 4.307, 5.941], [7.022, 8.516, 10.996], [0.485, 11.961, 7.159], [13.443, 5.926, 5.937], [9.545, 3.702, 8.5], [1.392, 13.691, 13.368], [1.669, 10.239, 10.096], [3.365, 12.538, 0.624], [10.714, 12.642, 8.764], [5.144, 7.479, 9.583], [6.496, 1.552, 8.686], [13.333, 9.297, 10.888], [9.353, 8.717, 3.09], [5.961, 13.2, 3.173], [8.752, 1.678, 9.738], [8.031, 12.036, 10.919], [0.312, 5.96, 9.917], [13.726, 11.857, 0.323], [7.951, 6.254, 1.296], [8.35, 10.076, 9.473], [2.062, 3.906, 7.935], [8.818, 6.86, 10.917], [11.903, 6.032, 10.998], [11.108, 11.769, 4.19], [13.541, 3.096, 12.827], [0.602, 8.138, 6.573], [10.018, 3.62, 13.256], [1.785, 2.1, 9.629], [13.048, 9.04, 4.669], [1.006, 1.183, 1.565], [2.611, 13.586, 2.784], [5.565, 3.124, 3.886], [13.522, 11.468, 4.656], [13.497, 4.517, 7.979], [10.966, 9.865, 5.777]], "Ge": [[12.098, 10.93, 7.674], [5.481, 13.369, 13.227], [0.015, 5.265, 0.171], [7.965, 5.575, 8.975], [8.308, 5.379, 12.863], [6.146, 13.211, 9.757], [6.503, 10.252, 7.912], [3.188, 9.19, 4.046], [8.785, 1.607, 1.935], [5.694, 9.786, 0.696], [8.007, 8.713, 0.951], [13.346, 0.416, 7.066], [12.534, 13.279, 10.354], [9.466, 11.441, 0.862], [5.488, 0.935, 5.058], [0.941, 11.779, 2.573], [8.44, 3.085, 6.342], [2.247, 4.367, 2.504], [5.698, 11.128, 4.528], [9.833, 5.497, 4.409], [11.445, 12.977, 0.38], [2.245, 2.446, 5.971], [8.225, 2.338, 12.145], [3.077, 8.119, 11.876], [2.212, 6.417, 13.557]], "Se": [[13.742, 4.856, 2.536], [1.11, 12.52, 9.74], [10.007, 3.09, 4.537], [5.521, 8.929, 3.514], [12.24, 8.805, 8.772], [12.159, 6.784, 13.267], [2.461, 10.451, 12.351], [1.849, 9.586, 2.143], [2.483, 7.277, 5.202], [11.989, 11.089, 11.519], [11.208, 0.963, 1.931], [7.57, 11.171, 5.978], [2.731, 2.695, 0.888], [10.981, 0.228, 6.817], [6.473, 3.814, 12.698], [7.898, 0.302, 13.494], [0.169, 1.632, 5.104], [9.569, 9.488, 13.129], [6.148, 11.209, 12.342], [5.653, 5.172, 9.424], [3.713, 0.69, 6.663], [4.736, 11.685, 8.603], [5.181, 7.782, 13.223], [3.243, 4.741, 12.008], [11.368, 0.507, 12.202], [8.295, 13.472, 3.456], [4.73, 0.624, 11.258], [3.478, 11.091, 5.457], [7.548, 0.782, 6.564], [3.564, 6.136, 1.695], [11.1, 6.425, 6.264]]}}, "run_times": ["melt and quench on a learned NEP in LAMMPS, and an anneal on PET-MAD-S 1.6, 6 runs (100 atoms): 844 to 955 s each on 4 vCPUs (AMD EPYC, Intel Xeon).", "r²SCAN+rVV10 relaxation in VASP, 6 runs (100 atoms): 279 to 1,085 s each on 16 vCPUs (AMD EPYC, Intel Xeon).", "r²SCAN response to a field in VASP, 3 runs (100 atoms): 2,195 to 3,409 s each on 16 vCPUs (AMD EPYC).", "r²SCAN+rVV10 force constants in VASP, 3 runs (100 atoms): 525 to 722 s each on 16 vCPUs (AMD EPYC).", "r²SCAN+rVV10 elastic constants in VASP, 6 runs (100 atoms): 613 to 1,067 s each on 16 vCPUs (AMD EPYC).", "HSE06 levels in VASP, 4 runs (100 atoms): 157 to 270 s each on 16 vCPUs (AMD EPYC, Intel Xeon).", "r²SCAN optical spectrum in VASP, 4 runs (100 atoms): 385 to 721 s each on 16 vCPUs (AMD EPYC, Intel Xeon).", "r²SCAN response to a field in VASP, with no result: 91 s on 16 vCPUs (AMD EPYC)."]}